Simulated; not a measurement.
{"formula": "ThSbSe", "space_group": "P4/nmm", "property": "band gap", "method": {"name": "HSE06, without phonons or spin–orbit coupling, but for the values that name the coupling", "program": "our DFT code", "known_error": "In our tests HSE06 closed several narrow gaps, of up to 0.3 eV, and an optical one of 0.75 eV. A zero can also be false where the real crystal has a lower symmetry."}, "notes": ["The calculation keeps the crystal's symmetry, so it could miss a gap that needs orbitals or charges to order, or atoms to pair."], "values": {"band_gap_eV": 0.0, "band_gap_with_spin_orbit_eV": 0.0}, "structure": {"origin_choice": 2, "cell": {"a": 4.266, "c": 8.758}, "sites": [["Th", "2c", 0.25, 0.25, 0.2865], ["Sb", "2a", 0.75, 0.25, 0], ["Se", "2c", 0.25, 0.25, 0.6321]], "relaxed_in": "r²SCAN+rVV10", "starting_structure": "a calculated one from the Materials Project"}, "ground_state": {"method": "r²SCAN+rVV10", "program": "our DFT code", "energy_above_hull_meV_per_atom": 26, "band_gap_eV": 0.0, "band_gap_with_spin_orbit_eV": 0.0, "magnetic_order": "none"}, "repeats": [{"of": "relaxation and ground state", "report": ["VASP relaxed ThSbSe again in r²SCAN+rVV10, from our DFT code's structure but with its own starting spins, with VASP's own PAW files and energies of the elements. Our DFT code's values are in brackets.", "It has space group P4/nmm, with a = 4.286 Å (4.266 Å), c = 8.731 Å (8.758 Å), and no atom shifted by more than 0.020 Å within the cell.", "Formation energy: −1.465 eV per atom (−1.468).", "Volume: 26.73 Å³ per atom (26.56).", "Gap in HSE06: 0.00 eV (0.00).", "Gap in r²SCAN+rVV10: 0.00 eV (0.00)."], "run_times": {"this_calculation": ["The learned potential PET-OMat, finite-difference Hessian to precondition DFT's relaxation, 2 runs (6 atoms): 8 s each on 4 vCPUs (AMD EPYC).", "Our DFT code, HSE06 single point with band energies (6 atoms, 16 k-points, bands at 2 k-points): 20 s on 16 vCPUs (AMD EPYC)."]}}, {"of": "HSE06 with spin–orbit coupling", "report": ["HSE06 with spin–orbit coupling couldn't be repeated in VASP, which repeats only a gap that is there both with the coupling and without it."]}], "notes_on_the_results": {"notes": ["When HSE06 is made self-consistent with spin–orbit coupling, there is still no gap."]}, "run_times": {"this_property": ["Our DFT code, HSE06 single point with band energies (6 atoms, 147 k-points, bands at 7 k-points): 1.9 min on 16 vCPUs (AMD EPYC).", "Our DFT code, r²SCAN+SOC single point with band energies (6 atoms, 192 k-points, with a search for the band edges over many further k-points): 13 s on 16 vCPUs (AMD EPYC).", "Our DFT code, HSE06+SOC single point with band energies (6 atoms, 147 k-points, bands at 2 k-points): 5.9 min on 16 vCPUs (AMD EPYC).", "Our DFT code, r²SCAN single point, 2 runs (6 atoms): 7 s (64 k-points) and 19 s (512 k-points) on 4 vCPUs (AMD EPYC).", "Our DFT code, r²SCAN single point with band energies (6 atoms, 294 k-points, bands at 144 k-points): 21 s on 4 vCPUs (AMD EPYC).", "Together these used 2.2 vCPU-hours."]}}